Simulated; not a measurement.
{"formula": "WS0.5Se1.5", "space_group": "P6_3/mmc", "property": "random alloy", "of": {"alloy": "W(S1-xSex)2", "x": 0.75}, "method": {"name": "r²SCAN+rVV10 on a special quasirandom cell of 108 atoms, at 0 K and without the entropy of mixing; the gap is HSE06's without spin–orbit coupling, self-consistent on one k-point, plus what a dense mesh adds in the end members, and with degenerate band edges averaged", "program": "The DFT code, and icet 4.0 for the arrangement", "known_error": "In our tests on 150 semiconductors to which it gave 1 to 4 eV, HSE06 missed the measured gap by 0.3 eV on average, and was up to about 1 eV too narrow in ionic ones; in 15 alloys, mostly of tetrahedral semiconductors, its bowing was 0.2 eV off on average."}, "notes": ["The gap with spin–orbit coupling is HSE06's, less the 0.07 eV that the coupling takes from the end members' gaps in r²SCAN+rVV10, in proportion.", "The distances are means over each shared site's 3 nearest atoms.", "The formation energy is relative to bcc W, trigonal Se and orthorhombic S₈.", "Coordinates of k are in the reciprocal axes of the conventional cell."], "values": {"band_gap_eV": 1.52, "band_gap_with_spin_orbit_eV": 1.45, "gap_type": "indirect", "valence_top_at": "Γ", "conduction_bottom_at": "near k = (0.17, 0.17, 0)", "least_direct_gap_eV": 2.0, "gaps_to_the_conduction_edge_at_other_points_eV": {"K": 1.73}, "bowing_at_this_x_eV": 0.01, "end_members_gaps_in_this_structure_eV": {"WS2": 1.57, "WSe2": 1.51}, "mixing_energy_meV_per_atom": 1.9, "interaction_parameter_eV_per_shared_site": 0.015, "formation_energy_eV_per_atom": -0.688, "density_g_per_cm3": 8.77, "volume_Å3_per_atom": 20.09, "volume_above_vegards_law_percent": 0.4, "mean_nearest_neighbour_distances_Å": {"W–S": 2.41, "W–Se": 2.53}}, "structure": {"cell": {"a": 3.265, "c": 13.057}, "sites": [["W", "2c", "1/3", "2/3", 0.25], [{"S": 0.25, "Se": 0.75}, "4f", "1/3", "2/3", 0.6244]], "relaxed_in": "r²SCAN+rVV10", "starting_structure": "one between the relaxed WS2 and WSe2, both begun in the structure of WS2, which is a measured one from the Crystallography Open Database"}, "ground_state": {"method": "r²SCAN+rVV10", "program": "dft", "energy_above_hull_meV_per_atom": 2}, "notes_on_the_results": {"notes": ["The structure is the supercell's average, in WS2's symmetry, and the atoms lie up to 0.17 Å from its sites. A learned potential took the relaxation's first steps, and DFT finished it.", "Another structure of this formula, one from the Materials Project in space group P3m1, lies 27 meV per atom above the crystal."]}, "run_times": {"this_property": ["r²SCAN+rVV10 single point, 5 runs (6 atoms): from 3 s (72 k-points) to 26 s (98 k-points, spin-polarised) on 4 vCPUs, summing to 63 s.", "r²SCAN+rVV10 relaxation, 5 runs (6 atoms): from 14 s (98 k-points, 2 steps) to 48 s (98 k-points, 11 steps) on 4 vCPUs, summing to 2.6 min.", "r²SCAN+rVV10 relaxation (108 atoms, 2×2×2 k-mesh, 6 steps): 47 min on 16 vCPUs (AMD EPYC).", "r²SCAN+rVV10 single point with band energies, 7 runs (6 atoms): from 7 s (98 k-points, bands at 79 k-points) to 13 s (98 k-points, bands at 70 k-points) on 4 vCPUs, summing to 66 s.", "r²SCAN+rVV10 single point with band energies (108 atoms, 1 k-point, bands at 5 k-points): 7.5 min on 16 vCPUs (Intel Xeon).", "r²SCAN+rVV10+SOC single point with band energies, 3 runs (6 atoms): from 15 s (72 k-points, bands at 10 k-points) to 47 s (18 k-points, bands at 3 k-points) on 4 vCPUs, summing to 87 s.", "The learned potential PET-MAD, first guess at the structure, which DFT may not use (6 atoms): 12 s on 4 vCPUs (Intel Xeon).", "The learned potential PET-MAD, relaxations of the shaken end members, with the choice of their supercell (108 atoms): 31 s on 4 vCPUs (Intel Xeon).", "HSE06 single point with band energies, 4 runs (6 atoms, bands at 3 k-points): from 12 s to 66 s (both of those: 18 k-points) on 16 vCPUs (AMD EPYC), summing to 2.0 min.", "icet and the learned potential PET-MAD, search for a special quasirandom structure, and its relaxation to start DFT from (108 atoms): 34 s on 4 vCPUs (Intel Xeon).", "HSE06 single point with unfolded bands (108 atoms, 1 k-point, bands at 3 k-points): 22 min on 32 vCPUs (AMD EPYC).", "Together these used 27 vCPU-hours.", "Of these, the runs added for a random alloy's supercell used 27 vCPU-hours.", "Its runs, timed or not, include those on its pure end members."]}}